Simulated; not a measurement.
{"formula": "Ag2Au2Zn7", "space_group": "C2/m", "property": "orbital make-up of the electronic states", "method": {"name": "r²SCAN, with Löwdin's projections of the states", "program": "our DFT code", "known_error": "In our tests on 61 crystals, our DFT code and VASP agreed within 0.05 eV on a centre and 1 point on a share nine times in ten, but another choice of orbitals often changes a share by 10 to 60% of itself, and typically moves a centre by 0.1 eV, or by 0.3 for an early metal's d and 0.7 for a metal's p."}, "notes": ["Our DFT code projects the states on free atoms' orbitals, made orthogonal by Löwdin's method, and our own script averages over energy, so counts and shares are approximate.", "A shell's centre is the mean energy of the middle 80% of its filled states, over all its element's atoms, and its marks are the means around their 10% and 90% points. Its count includes its share of the bonds, so a formally empty shell has one too.", "In our tests against measurement (in arXiv:1505.05245 and arXiv:2007.11150), r²SCAN put the d states of Zn and Cd 1.6 to 3.2 eV too high.", "Energies are from the Fermi level, and states are counted down to −12 eV, or −17 for Zn 3d. A shell may have gaps between its marks, so its centre is a mean and needn't be a level. Weight in a distant band can pull a mark far out, and the centre too.", "Densities of states are of both spins, and are converged to about 5%, except beside narrow peaks and in dips. Those at the Fermi level are averaged over about 0.1 eV, so beside a steep edge they take in its tail.", "These states are calculated without spin–orbit coupling, which would split Au 5d."], "caution": "Some of these results are doubtful; see the notes after them.", "structure": {"cell": {"a": 14.603, "b": 3.677, "c": 6.411, "beta": 104.42}, "sites": [["Ag", "4i", 0.4506, 0, 0.2694], ["Au", "4i", 0.3564, 0, 0.8069], ["Zn", "2a", 0, 0, 0], ["Zn", "4i", 0.089, 0, 0.4502], ["Zn", "4i", 0.183, 0, 0.9091], ["Zn", "4i", 0.2758, 0, 0.3681]], "relaxed_in": "r²SCAN", "starting_structure": "a calculated one from the Alexandria database"}, "values": {"filled_shells": {"Ag 4d": {"electrons_per_atom": 9.9, "centre_eV": -5.6, "lower_mark_eV": -7.2, "upper_mark_eV": -4.5}, "Au 5d": {"electrons_per_atom": 9.8, "centre_eV": -5.41, "lower_mark_eV": -7.4, "upper_mark_eV": -4.1}, "Zn 3d": {"electrons_per_atom": 10.0, "centre_eV": -7.99, "lower_mark_eV": -8.5, "upper_mark_eV": -7.2}}, "states_at_the_fermi_level_per_eV_per_atom": 0.23, "mean_states_per_eV_per_atom_in_ranges_from_the_fermi_level": {"−1.5 to 0 eV": 0.25, "−0.3 to 0 eV": 0.23, "0 to 0.3 eV": 0.22, "0 to 1.5 eV": 0.26}, "shares_at_the_fermi_level_percent": {"Au 5d": 4, "Ag 4d": 3, "Zn 3d": 1, "the rest": 92}, "states_at_the_fermi_level_per_eV_per_atom_of_its_element": {"Ag 4d": 0.033, "Au 5d": 0.049, "Zn 3d": 0.005}}, "ground_state": {"method": "r²SCAN", "program": "our DFT code", "energy_above_hull_meV_per_atom": 32, "magnetic_order": "none"}, "notes_on_the_results": {"notes": ["Within 1.5 eV of the Fermi level the density of states, per eV and atom and averaged over about 0.1 eV, is highest (0.32) at +1.45 eV. Within 1.5 eV of the Fermi level it is lowest (0.20) at +0.50 eV.", "The rest of the states lies in shells that aren't named, such as most elements' outer s, or in no orbital, as between the atoms. At the Fermi level it is so large that the named shells are a poor description. Most metals' empty p shells aren't projected on, so their neighbours' counts and shares take in part of that weight."]}, "run_times": {"this_property": ["Our DFT code, r²SCAN single point with density of states (11 atoms, 600 k-points, 3,564-point k-mesh for the density of states): 81 s on 16 vCPUs (AMD EPYC)."]}}